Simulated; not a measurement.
{"material": "amorphous Si₀.₈Ga₀.₂O₁.₃₈N₀.₃₅ on Ga₂AsSb", "family": "amorphous insulators on silicon, germanium and other cubic channels", "design": {"channel": "Ga2AsSb", "host": "Si", "guest": "Ga", "share": 0.2, "nitrogen": 0.2}, "what": "one periodic stack of amorphous Si₀.₈Ga₀.₂O₁.₃₈N₀.₃₅ and Ga₂AsSb(001), with two interfaces", "formula": "Ga60As20N22O93Sb20Si48", "method": "A stack is periodic, with two abrupt interfaces on Ga₂AsSb(001), and has no native oxide, interlayer, hydrogen or fixed charge. Both of the channel's faces end in Ga. The insulator has just enough extra anions to take the electrons of the faces' cut bonds. The channel is an unstrained, ordered cell of eight atoms, and not a random alloy. The insulator was melted and quenched between the faces by the learned potential PET-MAD, with every mass set to 25 u, under restraints that keep the channel whole, its back bonds free of anions, the anions apart and the film unpolarised. Then r²SCAN relaxed it for up to about eight steps at one k-point, with the channel's inner planes held, and lined up the two sides by the potentials at their atoms. The insulator's edges are medians over 6 cells of the glass alone, which PET-MAD quenched and r²SCAN relaxed. They are from PBE0 with 1/ε∞ of exact exchange, in one snapshot of PET-MAD's zero-point and 300 K vibrations. The channel's edges are HSE06's at r²SCAN's lattice, with the valence edge raised as spin–orbit coupling raises r²SCAN's. The code is our DFT code, but for the channel's lattice and spin–orbit shift and the glass's ε∞, which are VASP's.", "check_against_measurements": {"summary": "This method failed its check, against internal photoemission from one group on 12 channels and photoemission from seven groups on silicon. Between channels, a change in the insulator's conduction edge over the channel's valence edge was 0.68 eV off (root mean square), where 0.5 was allowed and predicting no change gives 0.70. A change of insulator was 0.69 eV off for electrons, against 0.64, and 0.87 for holes, against 0.92. Without silica, both were about twice as far off as predicting no change. Against internal photoemission, the conduction edges of insulators other than silica lay 0.5 eV too low on silicon, on average, and 0.5 eV too high on germanium. Barriers for holes were 0.7 eV too high on average, and Al₂O₃'s and HfO₂'s on silicon 0.9 to 2.3 eV too high. Nine of the alloy channels weren't compared, SiGe among them. The channel's gap, which the barrier for electrons subtracts, is unchecked, as are the density, the permittivity and the bonds.", "properties": {}}, "caveats": ["The potential feels no long-range field, and it sets where the ions near the interface end up, and so the interface's dipole. Melting eight pairs again in r²SCAN moved their mean barriers by up to 0.7 eV, and the standard errors leave that out.", "A stack has a gap if r²SCAN gives it over 0.3 eV at its one k-point. The others are averaged in, and the mean is unsound if they are the majority.", "By our own rule, a cell is partly crystallised if its cations' strongest Bragg peak is over half a perfect crystal's. Glassy ones have 0.15 to 0.4 of it, and some lie between.", "The hybrid's gaps of these glasses can miss those of real films by about 2 eV either way. Silica's is 9.9 eV against a measured 8.9 (Afanas'ev and Stesmans, 2000)."], "this_stack": {"electron_barrier_ev": 2.234, "hole_barrier_ev": 4.147, "r2scan_gap_at_one_k_point_ev": 1.043}, "mean_of_all_stacks": {"electron_barrier_ev": 2.849, "hole_barrier_ev": 3.535, "percent_with_a_gap": 90.0}, "partly_crystallised": false, "strongest_bragg_peak_of_the_cations": 0.166, "mean_atom_of_the_channel_faces": {"bonds_to_insulator_anions": 1.812, "bonds_to_insulator_cations": 0.125, "bonds_along_the_face": 0.0, "share_with_under_four_bonds": 0.25}, "largest_force_left_ev_angstrom": 0.08, "quench_ps": 13.8, "structure_from_learned_potential": {"lattice_angstrom": [[11.814, 0.0, 0.0], [0.0, 11.814, 0.0], [0.0, 0.0, 33.531]], "sites_fractional": [["Ga", 0.0628, 0.0097, 0.4366], ["Ga", 0.2879, 0.2885, 0.4405], ["Ga", 0.9949, 0.5051, 0.4303], ["Ga", 0.1959, 0.6618, 0.4636], ["Ga", 0.5161, 0.0002, 0.4472], ["Ga", 0.7644, 0.2943, 0.4334], ["Ga", 0.5084, 0.4945, 0.429], ["Ga", 0.7832, 0.8108, 0.4416], ["As", 0.1363, 0.3819, 0.3956], ["Sb", 0.3792, 0.1209, 0.4003], ["As", 0.1468, 0.8666, 0.3949], ["Sb", 0.3669, 0.6482, 0.404], ["As", 0.6374, 0.3872, 0.3853], ["Sb", 0.8914, 0.1318, 0.4017], ["As", 0.6336, 0.8911, 0.3993], ["Sb", 0.8642, 0.6462, 0.3939], ["Ga", 0.0155, 0.2529, 0.3532], ["Ga", 0.2414, 0.9991, 0.3522], ["Ga", 0.0173, 0.7601, 0.3524], ["Ga", 0.2504, 0.5129, 0.3535], ["Ga", 0.5124, 0.2472, 0.3522], ["Ga", 0.7527, 0.0149, 0.3535], ["Ga", 0.5098, 0.7559, 0.3552], ["Ga", 0.7483, 0.5138, 0.3473], ["As", 0.125, 0.125, 0.3083], ["Sb", 0.375, 0.375, 0.3083], ["As", 0.125, 0.625, 0.3083], ["Sb", 0.375, 0.875, 0.3083], ["As", 0.625, 0.125, 0.3083], ["Sb", 0.875, 0.375, 0.3083], ["As", 0.625, 0.625, 0.3083], ["Sb", 0.875, 0.875, 0.3083], ["Ga", 0.0087, 0.0, 0.2642], ["Ga", 0.2413, 0.25, 0.2642], ["Ga", 0.0087, 0.5, 0.2642], ["Ga", 0.2413, 0.75, 0.2642], ["Ga", 0.5087, 0.0, 0.2642], ["Ga", 0.7413, 0.25, 0.2642], ["Ga", 0.5087, 0.5, 0.2642], ["Ga", 0.7413, 0.75, 0.2642], ["As", 0.125, 0.375, 0.2202], ["Sb", 0.375, 0.125, 0.2202], ["As", 0.125, 0.875, 0.2202], ["Sb", 0.375, 0.625, 0.2202], ["As", 0.625, 0.375, 0.2202], ["Sb", 0.875, 0.125, 0.2202], ["As", 0.625, 0.875, 0.2202], ["Sb", 0.875, 0.625, 0.2202], ["Ga", 0.0087, 0.25, 0.1762], ["Ga", 0.2413, 0.0, 0.1762], ["Ga", 0.0087, 0.75, 0.1762], ["Ga", 0.2413, 0.5, 0.1762], ["Ga", 0.5087, 0.25, 0.1762], ["Ga", 0.7413, 0.0, 0.1762], ["Ga", 0.5087, 0.75, 0.1762], ["Ga", 0.7413, 0.5, 0.1762], ["As", 0.125, 0.125, 0.1321], ["Sb", 0.375, 0.375, 0.1321], ["As", 0.125, 0.625, 0.1321], ["Sb", 0.375, 0.875, 0.1321], ["As", 0.625, 0.125, 0.1321], ["Sb", 0.875, 0.375, 0.1321], ["As", 0.625, 0.625, 0.1321], ["Sb", 0.875, 0.875, 0.1321], ["Ga", 0.0147, 0.993, 0.088], ["Ga", 0.2365, 0.2514, 0.0866], ["Ga", 0.0062, 0.4996, 0.086], ["Ga", 0.2521, 0.7396, 0.09], ["Ga", 0.4969, 0.0171, 0.0888], ["Ga", 0.7349, 0.2507, 0.0861], ["Ga", 0.5141, 0.5011, 0.088], ["Ga", 0.7451, 0.747, 0.0883], ["As", 0.1152, 0.368, 0.042], ["Sb", 0.3773, 0.1455, 0.0401], ["As", 0.1424, 0.8638, 0.0476], ["Sb", 0.3796, 0.6189, 0.0418], ["As", 0.6217, 0.3848, 0.0414], ["Sb", 0.8763, 0.1197, 0.0451], ["As", 0.6211, 0.8869, 0.0511], ["Sb", 0.8717, 0.6225, 0.0393], ["Ga", 0.9716, 0.2612, 0.9958], ["Ga", 0.2529, 0.9944, 0.0043], ["Ga", 0.0646, 0.6985, 0.0119], ["Ga", 0.2398, 0.4866, 0.9988], ["Ga", 0.4684, 0.3175, 0.9935], ["Ga", 0.7513, 0.9787, 0.0057], ["Ga", 0.5279, 0.7537, 0.0086], ["Ga", 0.7668, 0.4679, 0.9934], ["O", 0.4258, 0.8998, 0.5651], ["O", 0.5655, 0.2797, 0.9533], ["O", 0.0664, 0.4278, 0.5058], ["O", 0.0115, 0.9658, 0.8345], ["Si", 0.285, 0.6759, 0.8535], ["O", 0.2681, 0.952, 0.7358], ["N", 0.9371, 0.3782, 0.6803], ["O", 0.7412, 0.1723, 0.9206], ["Si", 0.3139, 0.8252, 0.7418], ["Si", 0.1389, 0.8219, 0.5489], ["Si", 0.3582, 0.8052, 0.5916], ["O", 0.2072, 0.1986, 0.779], ["Si", 0.9036, 0.0348, 0.8505], ["O", 0.482, 0.153, 0.6365], ["Si", 0.8338, 0.8921, 0.9202], ["O", 0.2536, 0.5161, 0.4702], ["N", 0.5545, 0.258, 0.7032], ["Si", 0.1575, 0.887, 0.6404], ["N", 0.211, 0.8361, 0.5949], ["Ga", 0.9773, 0.342, 0.6178], ["Si", 0.1235, 0.7005, 0.7113], ["O", 0.372, 0.122, 0.7024], ["Si", 0.9136, 0.9192, 0.5133], ["Si", 0.4678, 0.7452, 0.8061], ["O", 0.1407, 0.5756, 0.6946], ["Si", 0.4911, 0.7844, 0.676], ["Ga", 0.0739, 0.8342, 0.8483], ["N", 0.5877, 0.4716, 0.4776], ["O", 0.1497, 0.6066, 0.9827], ["O", 0.5417, 0.0984, 0.5661], ["N", 0.8644, 0.4582, 0.6127], ["Si", 0.5442, 0.3311, 0.48], ["Si", 0.833, 0.477, 0.6625], ["O", 0.3709, 0.9384, 0.9734], ["O", 0.3418, 0.3099, 0.6607], ["Si", 0.204, 0.4397, 0.5055], ["Si", 0.579, 0.5458, 0.6634], ["Si", 0.9492, 0.3557, 0.5014], ["O", 0.3277, 0.49, 0.6143], ["Ga", 0.6228, 0.6061, 0.7373], ["O", 0.7518, 0.9364, 0.9549], ["N", 0.3429, 0.3957, 0.9695], ["Si", 0.1552, 0.4447, 0.8632], ["O", 0.6306, 0.1357, 0.7675], ["Si", 0.8709, 0.7065, 0.713], ["Ga", 0.6907, 0.7867, 0.5279], ["O", 0.1643, 0.3461, 0.7237], ["O", 0.5177, 0.7995, 0.8465], ["Ga", 0.7, 0.8995, 0.7071], ["O", 0.9262, 0.1518, 0.8733], ["O", 0.7747, 0.6768, 0.7512], ["O", 0.2829, 0.2069, 0.9267], ["O", 0.0208, 0.4415, 0.8547], ["O", 0.4332, 0.7873, 0.6319], ["O", 0.5737, 0.398, 0.8404], ["O", 0.7368, 0.5426, 0.947], ["O", 0.1361, 0.0408, 0.9071], ["Si", 0.5721, 0.1848, 0.6022], ["O", 0.2079, 0.7395, 0.748], ["Si", 0.2598, 0.0433, 0.7001], ["Si", 0.4422, 0.9729, 0.9341], ["Si", 0.3066, 0.3442, 0.9242], ["O", 0.5528, 0.2025, 0.8782], ["Ga", 0.3492, 0.2421, 0.537], ["Si", 0.8905, 0.7423, 0.576], ["O", 0.5921, 0.6849, 0.5103], ["O", 0.8307, 0.5537, 0.8647], ["O", 0.4904, 0.4683, 0.6897], ["Si", 0.2535, 0.1036, 0.8963], ["N", 0.8261, 0.3659, 0.8169], ["O", 0.984, 0.9302, 0.4732], ["Ga", 0.0034, 0.6558, 0.5121], ["N", 0.6928, 0.455, 0.6749], ["O", 0.1738, 0.0825, 0.4668], ["Si", 0.6941, 0.6672, 0.9364], ["Si", 0.2063, 0.0477, 0.5126], ["N", 0.9814, 0.2237, 0.7465], ["N", 0.9695, 0.1737, 0.9476], ["O", 0.5646, 0.3218, 0.5953], ["O", 0.4048, 0.2588, 0.8201], ["Si", 0.4333, 0.2161, 0.6755], ["O", 0.8607, 0.3558, 0.9816], ["N", 0.683, 0.502, 0.5553], ["O", 0.8938, 0.3894, 0.4579], ["O", 0.2519, 0.9772, 0.6578], ["O", 0.5614, 0.8976, 0.6854], ["O", 0.5267, 0.9716, 0.5], ["O", 0.9788, 0.7239, 0.8606], ["N", 0.0396, 0.6358, 0.4593], ["Si", 0.494, 0.7502, 0.8917], ["Si", 0.8487, 0.6906, 0.8673], ["O", 0.2388, 0.4946, 0.5473], ["Si", 0.8712, 0.2172, 0.9132], ["Si", 0.8991, 0.2557, 0.7054], ["O", 0.4398, 0.3468, 0.4453], ["O", 0.7604, 0.7896, 0.5751], ["Si", 0.2746, 0.3636, 0.6223], ["O", 0.5038, 0.856, 0.9211], ["Ga", 0.095, 0.4343, 0.6881], ["Si", 0.8856, 0.427, 0.8598], ["O", 0.4011, 0.3653, 0.8894], ["O", 0.0392, 0.9508, 0.6364], ["O", 0.1149, 0.0367, 0.9839], ["Si", 0.5955, 0.3955, 0.709], ["O", 0.6989, 0.1716, 0.6209], ["O", 0.9695, 0.2223, 0.5057], ["Si", 0.6574, 0.1765, 0.7229], ["O", 0.368, 0.6946, 0.8919], ["O", 0.1427, 0.7892, 0.6748], ["Si", 0.2677, 0.2439, 0.8192], ["O", 0.9633, 0.9341, 0.9327], ["O", 0.9343, 0.7432, 0.6206], ["O", 0.8365, 0.0917, 0.8104], ["O", 0.2167, 0.793, 0.8449], ["O", 0.1946, 0.9114, 0.518], ["Si", 0.8253, 0.4964, 0.5646], ["O", 0.8825, 0.1658, 0.6688], ["O", 0.8692, 0.3924, 0.5371], ["N", 0.4716, 0.5017, 0.549], ["N", 0.7889, 0.8599, 0.4943], ["O", 0.2892, 0.2846, 0.5841], ["Ga", 0.7125, 0.0247, 0.7888], ["N", 0.8964, 0.6166, 0.5501], ["N", 0.5831, 0.6721, 0.6872], ["O", 0.3758, 0.6491, 0.817], ["O", 0.211, 0.3648, 0.8296], ["O", 0.2366, 0.1486, 0.8517], ["O", 0.8018, 0.9784, 0.6306], ["O", 0.5901, 0.66, 0.9036], ["Si", 0.7191, 0.761, 0.7867], ["Si", 0.6025, 0.1815, 0.9234], ["Si", 0.4845, 0.3068, 0.8568], ["O", 0.8173, 0.9541, 0.8756], ["O", 0.7028, 0.0711, 0.6943], ["O", 0.6455, 0.7254, 0.9765], ["O", 0.6489, 0.2491, 0.4669], ["Si", 0.1293, 0.2247, 0.7403], ["O", 0.5449, 0.0636, 0.9398], ["Ga", 0.9083, 0.8764, 0.6477], ["O", 0.1993, 0.5728, 0.858], ["Si", 0.5845, 0.5498, 0.5194], ["O", 0.1889, 0.4019, 0.9076], ["N", 0.8353, 0.8327, 0.6949], ["Si", 0.4565, 0.0146, 0.5398], ["O", 0.2536, 0.3114, 0.4969], ["N", 0.7019, 0.889, 0.767], ["O", 0.3558, 0.6829, 0.5697], ["O", 0.1354, 0.3772, 0.635], ["O", 0.7722, 0.259, 0.7283], ["O", 0.3576, 0.0148, 0.8988], ["Si", 0.9874, 0.1454, 0.5463], ["O", 0.3828, 0.7731, 0.705], ["N", 0.8018, 0.7488, 0.912], ["O", 0.1506, 0.1236, 0.708], ["O", 0.9694, 0.2182, 0.5865], ["O", 0.7752, 0.7428, 0.8291], ["Si", 0.5705, 0.4533, 0.5823], ["O", 0.588, 0.696, 0.7844], ["O", 0.4886, 0.2818, 0.5193], ["O", 0.1591, 0.7022, 0.5235], ["O", 0.1172, 0.1025, 0.5443], ["Si", 0.7759, 0.0955, 0.6497], ["Ga", 0.8871, 0.2458, 0.79], ["Si", 0.0435, 0.0486, 0.9434], ["N", 0.3388, 0.0878, 0.5263], ["N", 0.6232, 0.4553, 0.7545], ["Si", 0.3495, 0.5469, 0.5702], ["O", 0.5547, 0.5471, 0.6175], ["O", 0.863, 0.5972, 0.684], ["N", 0.9862, 0.8227, 0.5451], ["O", 0.9024, 0.0373, 0.5389], ["Ga", 0.6775, 0.4031, 0.8024], ["O", 0.997, 0.7097, 0.7317], ["O", 0.8644, 0.3482, 0.8984], ["O", 0.406, 0.8346, 0.778]]}, "structure_after_r2scan": {"lattice_angstrom": [[11.814, 0.0, 0.0], [0.0, 11.814, 0.0], [0.0, 0.0, 33.531]], "sites_fractional": [["Ga", 0.0488, 0.9845, 0.4361], ["Ga", 0.282, 0.2729, 0.4388], ["Ga", 0.9887, 0.4882, 0.4307], ["Ga", 0.1952, 0.6361, 0.4667], ["Ga", 0.5238, 0.9951, 0.448], ["Ga", 0.756, 0.2783, 0.4318], ["Ga", 0.5043, 0.4773, 0.4301], ["Ga", 0.801, 0.8086, 0.4431], ["As", 0.1336, 0.3727, 0.3957], ["Sb", 0.3771, 0.1061, 0.4005], ["As", 0.1475, 0.8547, 0.3936], ["Sb", 0.3656, 0.637, 0.4077], ["As", 0.634, 0.3798, 0.3843], ["Sb", 0.8905, 0.1227, 0.4011], ["As", 0.644, 0.8883, 0.4005], ["Sb", 0.8653, 0.6367, 0.3954], ["Ga", 0.0125, 0.2482, 0.3528], ["Ga", 0.2356, 0.9939, 0.3514], ["Ga", 0.0131, 0.7533, 0.352], ["Ga", 0.2473, 0.5093, 0.3543], ["Ga", 0.5057, 0.2399, 0.3525], ["Ga", 0.7512, 0.012, 0.3528], ["Ga", 0.5091, 0.7543, 0.357], ["Ga", 0.7459, 0.5117, 0.3477], ["As", 0.125, 0.125, 0.3083], ["Sb", 0.375, 0.375, 0.3083], ["As", 0.125, 0.625, 0.3083], ["Sb", 0.375, 0.875, 0.3083], ["As", 0.625, 0.125, 0.3083], ["Sb", 0.875, 0.375, 0.3083], ["As", 0.625, 0.625, 0.3083], ["Sb", 0.875, 0.875, 0.3083], ["Ga", 0.0087, 0.0, 0.2642], ["Ga", 0.2413, 0.25, 0.2642], ["Ga", 0.0087, 0.5, 0.2642], ["Ga", 0.2413, 0.75, 0.2642], ["Ga", 0.5087, 0.0, 0.2642], ["Ga", 0.7413, 0.25, 0.2642], ["Ga", 0.5087, 0.5, 0.2642], ["Ga", 0.7413, 0.75, 0.2642], ["As", 0.125, 0.375, 0.2202], ["Sb", 0.375, 0.125, 0.2202], ["As", 0.125, 0.875, 0.2202], ["Sb", 0.375, 0.625, 0.2202], ["As", 0.625, 0.375, 0.2202], ["Sb", 0.875, 0.125, 0.2202], ["As", 0.625, 0.875, 0.2202], ["Sb", 0.875, 0.625, 0.2202], ["Ga", 0.0087, 0.25, 0.1762], ["Ga", 0.2413, 0.0, 0.1762], ["Ga", 0.0087, 0.75, 0.1762], ["Ga", 0.2413, 0.5, 0.1762], ["Ga", 0.5087, 0.25, 0.1762], ["Ga", 0.7413, 0.0, 0.1762], ["Ga", 0.5087, 0.75, 0.1762], ["Ga", 0.7413, 0.5, 0.1762], ["As", 0.125, 0.125, 0.1321], ["Sb", 0.375, 0.375, 0.1321], ["As", 0.125, 0.625, 0.1321], ["Sb", 0.375, 0.875, 0.1321], ["As", 0.625, 0.125, 0.1321], ["Sb", 0.875, 0.375, 0.1321], ["As", 0.625, 0.625, 0.1321], ["Sb", 0.875, 0.875, 0.1321], ["Ga", 0.0151, 0.9913, 0.0884], ["Ga", 0.236, 0.2509, 0.0865], ["Ga", 0.0059, 0.499, 0.0858], ["Ga", 0.2524, 0.7378, 0.0904], ["Ga", 0.4959, 0.0175, 0.0888], ["Ga", 0.7341, 0.249, 0.0861], ["Ga", 0.5144, 0.5005, 0.0879], ["Ga", 0.7458, 0.7449, 0.0884], ["As", 0.1103, 0.3628, 0.042], ["Sb", 0.372, 0.14, 0.0392], ["As", 0.1378, 0.8579, 0.0483], ["Sb", 0.3749, 0.6135, 0.0418], ["As", 0.6176, 0.3786, 0.0411], ["Sb", 0.8725, 0.1127, 0.0451], ["As", 0.617, 0.8814, 0.0518], ["Sb", 0.8679, 0.6188, 0.0384], ["Ga", 0.965, 0.2506, 0.9949], ["Ga", 0.2455, 0.9857, 0.005], ["Ga", 0.0603, 0.6947, 0.0115], ["Ga", 0.2353, 0.4806, 0.9993], ["Ga", 0.4613, 0.31, 0.9934], ["Ga", 0.747, 0.9692, 0.0063], ["Ga", 0.5216, 0.7488, 0.0098], ["Ga", 0.7635, 0.4592, 0.9941], ["O", 0.4144, 0.8648, 0.5626], ["O", 0.5583, 0.2694, 0.9534], ["O", 0.0593, 0.3973, 0.5037], ["O", 0.9996, 0.9481, 0.8353], ["Si", 0.2727, 0.6577, 0.8559], ["O", 0.253, 0.9174, 0.7364], ["N", 0.9244, 0.3461, 0.6805], ["O", 0.731, 0.1567, 0.9213], ["Si", 0.301, 0.7907, 0.7406], ["Si", 0.1279, 0.7933, 0.5502], ["Si", 0.3487, 0.7737, 0.5912], ["O", 0.1962, 0.1798, 0.781], ["Si", 0.8904, 0.0158, 0.8509], ["O", 0.472, 0.1168, 0.6387], ["Si", 0.824, 0.8754, 0.9208], ["O", 0.2495, 0.489, 0.4719], ["N", 0.5424, 0.2265, 0.7046], ["Si", 0.1455, 0.8583, 0.6407], ["N", 0.2022, 0.8081, 0.5957], ["Ga", 0.9643, 0.3097, 0.6176], ["Si", 0.1106, 0.6673, 0.7101], ["O", 0.3598, 0.0893, 0.7045], ["Si", 0.8996, 0.8876, 0.5133], ["Si", 0.4553, 0.7173, 0.8069], ["O", 0.1268, 0.5442, 0.6917], ["Si", 0.4806, 0.7541, 0.6756], ["Ga", 0.0631, 0.8179, 0.8498], ["N", 0.5836, 0.4431, 0.4784], ["O", 0.145, 0.6008, 0.9831], ["O", 0.5276, 0.0653, 0.5675], ["N", 0.8534, 0.4271, 0.6131], ["Si", 0.5357, 0.3041, 0.4782], ["Si", 0.82, 0.4445, 0.6627], ["O", 0.3598, 0.9279, 0.9727], ["O", 0.3303, 0.2744, 0.6612], ["Si", 0.1963, 0.4097, 0.5056], ["Si", 0.5664, 0.5131, 0.6636], ["Si", 0.9401, 0.3286, 0.5007], ["O", 0.3166, 0.4547, 0.6152], ["Ga", 0.6069, 0.5775, 0.7378], ["O", 0.7455, 0.9226, 0.9557], ["N", 0.334, 0.3859, 0.9694], ["Si", 0.1439, 0.4267, 0.8637], ["O", 0.6157, 0.1035, 0.7688], ["Si", 0.8579, 0.6738, 0.7135], ["Ga", 0.6781, 0.7528, 0.5293], ["O", 0.1526, 0.3173, 0.7233], ["O", 0.505, 0.7796, 0.8457], ["Ga", 0.6896, 0.8688, 0.7079], ["O", 0.9114, 0.1351, 0.8722], ["O", 0.7614, 0.6473, 0.7519], ["O", 0.2726, 0.1902, 0.9304], ["O", 0.0106, 0.42, 0.8535], ["O", 0.4271, 0.7606, 0.6309], ["O", 0.5601, 0.3836, 0.841], ["O", 0.7226, 0.5292, 0.9479], ["O", 0.1273, 0.0245, 0.9075], ["Si", 0.559, 0.1505, 0.6037], ["O", 0.1973, 0.7022, 0.7466], ["Si", 0.2462, 0.0124, 0.7019], ["Si", 0.4322, 0.9622, 0.9339], ["Si", 0.2944, 0.3279, 0.9257], ["O", 0.5443, 0.1884, 0.8786], ["Ga", 0.3423, 0.2118, 0.5356], ["Si", 0.878, 0.7106, 0.5761], ["O", 0.5762, 0.6528, 0.5137], ["O", 0.8221, 0.5345, 0.8651], ["O", 0.4783, 0.4367, 0.6904], ["Si", 0.2432, 0.0916, 0.8981], ["N", 0.8139, 0.3449, 0.8173], ["O", 0.9488, 0.8956, 0.467], ["Ga", 0.9958, 0.6281, 0.5133], ["N", 0.6798, 0.4214, 0.6748], ["O", 0.1538, 0.0541, 0.4686], ["Si", 0.6824, 0.6543, 0.9374], ["Si", 0.1932, 0.0212, 0.5135], ["N", 0.9697, 0.1979, 0.748], ["N", 0.9593, 0.1579, 0.947], ["O", 0.5493, 0.2873, 0.5966], ["O", 0.3953, 0.2411, 0.8203], ["Si", 0.4216, 0.1821, 0.6769], ["O", 0.8602, 0.3511, 0.9805], ["N", 0.6721, 0.4667, 0.5565], ["O", 0.8841, 0.3677, 0.4582], ["O", 0.2367, 0.9499, 0.6591], ["O", 0.5505, 0.8659, 0.6869], ["O", 0.5193, 0.9483, 0.4995], ["O", 0.9666, 0.7078, 0.8603], ["N", 0.0377, 0.6142, 0.461], ["Si", 0.4827, 0.7374, 0.8921], ["Si", 0.8378, 0.6715, 0.8682], ["O", 0.2266, 0.4613, 0.5484], ["Si", 0.8605, 0.2004, 0.9131], ["Si", 0.8871, 0.2253, 0.7067], ["O", 0.432, 0.3306, 0.4444], ["O", 0.7474, 0.7549, 0.577], ["Si", 0.2647, 0.3276, 0.6222], ["O", 0.4945, 0.8468, 0.9196], ["Ga", 0.0832, 0.4016, 0.6868], ["Si", 0.8753, 0.4077, 0.8595], ["O", 0.387, 0.3455, 0.8899], ["O", 0.0261, 0.9197, 0.6357], ["O", 0.1053, 0.0219, 0.9839], ["Si", 0.5838, 0.3643, 0.7098], ["O", 0.6866, 0.1394, 0.6221], ["O", 0.9578, 0.1948, 0.5054], ["Si", 0.6446, 0.1449, 0.7245], ["O", 0.3562, 0.6828, 0.8937], ["O", 0.1289, 0.7599, 0.675], ["Si", 0.2577, 0.2317, 0.8201], ["O", 0.9546, 0.9183, 0.9315], ["O", 0.9252, 0.7116, 0.6204], ["O", 0.8227, 0.0665, 0.8099], ["O", 0.2047, 0.7737, 0.8452], ["O", 0.1736, 0.8855, 0.5184], ["Si", 0.8148, 0.4656, 0.565], ["O", 0.87, 0.1339, 0.6706], ["O", 0.8641, 0.3636, 0.5378], ["N", 0.46, 0.466, 0.5496], ["N", 0.7739, 0.8302, 0.4977], ["O", 0.2846, 0.2506, 0.5839], ["Ga", 0.6991, 0.9939, 0.7901], ["N", 0.8849, 0.5859, 0.55], ["N", 0.57, 0.6402, 0.6872], ["O", 0.3631, 0.6239, 0.82], ["O", 0.2055, 0.3561, 0.8285], ["O", 0.2225, 0.1455, 0.8549], ["O", 0.7892, 0.947, 0.6319], ["O", 0.5785, 0.6476, 0.9045], ["Si", 0.7065, 0.7323, 0.7873], ["Si", 0.5928, 0.1692, 0.9241], ["Si", 0.4727, 0.2906, 0.8576], ["O", 0.8036, 0.9359, 0.8759], ["O", 0.691, 0.0402, 0.6957], ["O", 0.636, 0.7164, 0.9769], ["O", 0.6364, 0.2204, 0.462], ["Si", 0.1178, 0.1984, 0.742], ["O", 0.5342, 0.0526, 0.9408], ["Ga", 0.8962, 0.8438, 0.6477], ["O", 0.1857, 0.5567, 0.8625], ["Si", 0.5738, 0.5172, 0.5208], ["O", 0.1747, 0.3781, 0.9076], ["N", 0.8237, 0.8, 0.6952], ["Si", 0.4452, 0.9836, 0.5391], ["O", 0.2472, 0.2829, 0.4961], ["N", 0.6899, 0.8595, 0.7671], ["O", 0.3451, 0.6485, 0.5717], ["O", 0.1247, 0.3406, 0.6344], ["O", 0.76, 0.2275, 0.7301], ["O", 0.3492, 0.0048, 0.898], ["Si", 0.9781, 0.1186, 0.546], ["O", 0.3685, 0.7431, 0.7028], ["N", 0.7915, 0.7323, 0.9124], ["O", 0.139, 0.0934, 0.7113], ["O", 0.9525, 0.1859, 0.5868], ["O", 0.7612, 0.7181, 0.8298], ["Si", 0.5586, 0.4184, 0.583], ["O", 0.5756, 0.6659, 0.7857], ["O", 0.4819, 0.2465, 0.5166], ["O", 0.1529, 0.6734, 0.5265], ["O", 0.1096, 0.0822, 0.5458], ["Si", 0.7638, 0.0642, 0.6511], ["Ga", 0.8732, 0.2227, 0.7908], ["Si", 0.0338, 0.0331, 0.9436], ["N", 0.3272, 0.0566, 0.5263], ["N", 0.6133, 0.4273, 0.7544], ["Si", 0.3382, 0.5124, 0.5711], ["O", 0.5418, 0.5138, 0.6178], ["O", 0.8471, 0.5645, 0.6848], ["N", 0.9749, 0.7916, 0.5446], ["O", 0.8993, 0.0072, 0.5374], ["Ga", 0.6654, 0.3823, 0.8035], ["O", 0.9851, 0.6747, 0.7313], ["O", 0.854, 0.331, 0.8984], ["O", 0.3947, 0.7995, 0.7761]]}, "definitions": "The barrier for holes is the channel's valence edge less the insulator's, and that for electrons is the insulator's conduction edge less the channel's. By our own rule, the glass's valence edge passes over one filled level for every 20 anions, which in oxides usually puts it 0.2 to 0.7 eV under the highest, and with nitrogen can put it further. Its conduction edge passes over up to as many empty levels that are spread over fewer than ten atoms.", "run_times": ["r²SCAN and HSE06 on the channel's crystal in our DFT code (8 atoms): 91 s on 16 vCPUs (AMD EPYC).", "melt, quench and vibrations of the glass with PET-MAD, 6 runs (120 atoms): 1,147 to 1,505 s each on 4 vCPUs (Intel Xeon).", "r²SCAN relaxation of the glass in our DFT code, 6 runs (120 atoms): 167 to 395 s each on 16 vCPUs (AMD EPYC).", "levels of the glass in our DFT code, once with HSE06 and twice with dielectric-dependent PBE0, 6 runs (120 atoms): 233 to 493 s each on 16 vCPUs (AMD EPYC, Intel Xeon).", "melt and quench of the insulator on the channel with PET-MAD, 10 runs (263 atoms): 577 to 1,723 s each on 16 vCPUs (AMD EPYC, Intel Xeon).", "r²SCAN relaxation of the stack in our DFT code, 10 runs (263 atoms): 332 to 849 s each on 16 vCPUs (Intel Xeon)."]}